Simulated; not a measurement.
{"formula": "TiCo4Ga3", "space_group": "I4/mmm", "property": "plasma frequency and Fermi velocity", "method": {"name": "r²SCAN", "program": "The DFT code and BoltzTraP2 26.3.1", "known_error": "In our tests on 28 metals, its plasma frequencies missed the measured ones by 13% in the median and were mostly too high, most of all in the magnets Fe and FeSn, at 1.7 and 2.6 times the measured."}, "notes": ["BoltzTraP2 interpolated the bands from 525 irreducible k-points. The sums over the Fermi surface are at 300 K, without spin–orbit coupling. The plasma frequency is Drude's, unscreened. All electrons are taken to have one mean free path λ, which isn't calculated. Correlations that make electrons heavier are left out.", "These are the figures of the magnetic order that is given, and can change much with that order.", "The remaining notes are on the crystal's structure and ground state.", "r²SCAN puts the magnetic metals Cr, Fe and Co too low in energy beside many of their compounds, so one that has been made can seem unstable, most of all where that element is among its competing phases.", "r²SCAN can give a metal moments that are too large, or that the real one lacks, and can choose the wrong order."], "values": {"plasma_frequency_eV": 3.82, "rms_fermi_velocity_1e5_m_per_s": 4.88, "resistivity_times_mean_free_path_1e-16_ohm_m2": 16.8, "lowest_plasma_frequency_eV": 0.92, "highest_plasma_frequency_eV": 4.64, "resistivity_times_mean_free_path_along_best_axis_1e-16_ohm_m2": 11.5, "resistivity_times_mean_free_path_along_worst_axis_1e-16_ohm_m2": 236}, "structure": {"cell": {"a": 4.118, "c": 11.312}, "sites": [["Ti", "2a", 0, 0, 0], ["Co", "8g", 0, 0.5, 0.1271], ["Ga", "2b", 0, 0, 0.5], ["Ga", "4e", 0, 0, 0.2494]], "relaxed_in": "r²SCAN", "starting_structure": "a calculated one from the Alexandria database"}, "ground_state": {"method": "r²SCAN", "program": "dft", "energy_above_hull_meV_per_atom": 5, "magnetic_order": "antiferromagnetic"}, "notes_on_the_results": {"notes": ["The plasma frequency is 4.64 eV in the ab plane and 0.92 along c, with a root mean square of 3.82. On their own k-mesh, these sums have 0.28 states per eV and atom at the Fermi level.", "The resistivity times λ is 11.5 × 10⁻¹⁶ Ω m² in the ab plane and 236 along c, with a harmonic mean of 16.8."]}, "run_times": {"this_property": ["r²SCAN single point with band energies, 5 runs (8 atoms, 864 k-points, spin-polarised): from 19 s (bands at 87 k-points) to 38 s (bands at 525 k-points) on 16 vCPUs (AMD EPYC), summing to 2.3 min.", "BoltzTraP2, band interpolation and Boltzmann transport, 3 runs (8 atoms, 8 bands): from 6 s (187 irreducible k-points) to 10 s (525 irreducible k-points) on 4 vCPUs (AMD EPYC), summing to 23 s.", "Together these used 39 vCPU-minutes."]}}